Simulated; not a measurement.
{"formula": "Rb2SiTe2Se", "space_group": "C2/m", "property": "effective masses", "method": {"name": "r²SCAN+rVV10 without spin–orbit coupling or phonons, as the bare bands' conductivity masses, averaged over each edge's carriers at 300 K", "program": "The DFT code and BoltzTraP2 26.3.1", "known_error": "In our tests against HSE06 with spin–orbit coupling, r²SCAN's mean masses were 8% off for the electrons of 12 semiconductors and 13% off for the holes of nine, which were mostly too light."}, "notes": ["A carrier's mass is the harmonic mean over directions.", "The distance to the next band is the least at one k-point, among the states within 0.1 eV of the edge.", "Spin–orbit coupling on its heavy atoms can change the masses markedly.", "Coordinates of k are in the reciprocal axes of the conventional cell.", "The remaining notes are on the crystal's structure and ground state.", "The gap in r²SCAN+rVV10 is typically 20 to 30% too narrow, by our tests."], "values": {"electron_mass_mₑ": 0.89, "electron_masses_by_direction_mₑ": {"at 16° from [101]": 0.69, "along b": 0.76, "at 6° from [10−1]": 1.7}, "electron_density_of_states_mass_mₑ": 0.92, "effective_density_of_conduction_states_at_300_K_per_cm3": 2.2e+19, "conduction_bottom_at": "zone-boundary point k = (1, 0, −0.5)", "distance_to_the_next_conduction_band_eV": 0.78, "hole_mass_mₑ": 1.8, "hole_masses_by_direction_mₑ": {"along b": 1.0, "at 9° from the normal to the ab plane": 1.7, "at 9° from a": 7.0}, "hole_density_of_states_mass_mₑ": 2.3, "effective_density_of_valence_states_at_300_K_per_cm3": 8.6e+19, "valence_top_at": "zone-boundary point k = (1, 0, −0.5)", "distance_to_the_next_valence_band_eV": 0.05}, "structure": {"cell": {"a": 14.584, "b": 7.333, "c": 10.525, "beta": 126.12}, "sites": [["Rb", "4i", 0.0853, 0, 0.3548], ["Rb", "4i", 0.2902, 0, 0.1733], ["Si", "4i", 0.3897, 0, 0.8246], ["Te", "4i", 0.2001, 0, 0.7671], ["Te", "4i", 0.3981, 0, 0.5985], ["Se", "4g", 0, 0.2619, 0]], "relaxed_in": "r²SCAN+rVV10", "starting_structure": "a calculated one from the Open Quantum Materials Database"}, "ground_state": {"method": "r²SCAN+rVV10", "program": "dft", "energy_above_hull_meV_per_atom": 4, "magnetic_order": "none"}, "run_times": {"this_property": ["r²SCAN+rVV10 single point with band energies, 6 runs (12 atoms, 24 k-points): from 7 s (bands at 37 k-points) to 44 s (bands at 320 k-points) on 16 vCPUs, summing to 2.4 min.", "BoltzTraP2, band interpolation and Boltzmann transport (12 atoms, 6 bands, 555 irreducible k-points): 16 s on 4 vCPUs (AMD EPYC).", "Together these used 40 vCPU-minutes."]}}